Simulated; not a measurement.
{"formula": "Tl3Zn2Cl2F5", "space_group": "I4/mmm", "property": "relaxed structure and formation energy", "method": {"name": "r²SCAN+rVV10", "program": "our DFT code", "known_error": "On layered crystals in our tests, it missed measured formation enthalpies by 0.08 eV per atom and volumes by 1.9% on average; but in 131 F-rich crystals, r²SCAN+rVV10, mostly without a U, made every volume smaller than the measured one, by 6% on average. Its competing phases and elements may have used any of our builds. Put on one zero, their energies agreed within 0.13 meV per atom in nine of ten, but about one magnetic run in fifty ended in another state."}, "notes": ["A learned potential took the relaxation's first steps, and DFT finished it. No distortion of lower symmetry was looked for, except any that an order of spins or orbitals brings, so the crystal may be unstable against one.", "The values with spin–orbit coupling rest on a further run, with no atom moved. All the others leave it out. In our tests on six compounds, our DFT code and VASP differed by 0.01 eV per atom on average in the coupling's effect on the formation energy.", "The hull is built from a list of measured and predicted phases of these elements, in the same method. Most of those were relaxed by a learned potential and then loosely by DFT, which in a few left the potential's cell as it was.", "Without spin–orbit coupling, which lowers free atoms of Tl, Pb, Bi and Po, the cohesive energy is too high.", "A label such as Tl1 counts that element's sites, in the structure's order.", "The formation energy is relative to hcp Tl, hcp Zn, Cl₂ molecules and F₂ molecules.", "Our list of phases has no other structure of this formula, so none was compared.", "Without spin–orbit coupling, the gap in r²SCAN+rVV10 of a halide of Tl or Pb is typically about 10% too narrow.", "With spin–orbit coupling a gap in r²SCAN+rVV10 is usually too narrow, so it needn't be nearer the real one than the gap without."], "structure": {"cell": {"a": 4.273, "c": 23.179}, "sites": [["Tl", "2a", 0, 0, 0], ["Tl", "4e", 0, 0, 0.1686], ["Zn", "4e", 0, 0, 0.4144], ["Cl", "4e", 0, 0, 0.3117], ["F", "2b", 0, 0, 0.5], ["F", "8g", 0, 0.5, 0.0838]], "relaxed_in": "r²SCAN+rVV10", "before_relaxation": {"source": "a calculated one from the Alexandria database", "space_group": "I4/mmm", "cell": {"a": 4.384, "c": 24.052}, "sites": [["Tl", "2a", 0, 0, 0], ["Tl", "4e", 0, 0, 0.1677], ["Zn", "4e", 0, 0, 0.4157], ["Cl", "4e", 0, 0, 0.3163], ["F", "2b", 0, 0, 0.5], ["F", "8g", 0, 0.5, 0.0831]]}}, "values": {"formation_energy_eV_per_atom": -2.014, "energy_above_hull_meV_per_atom": 37, "cohesive_energy_eV_per_atom": 3.47, "band_gap_eV": 3.08, "gap_is_direct": false, "least_direct_gap_eV": 3.46, "density_g_per_cm3": 7.14, "volume_Å3_per_atom": 17.64, "magnetic_order": "none", "formation_energy_with_spin_orbit_eV_per_atom": -1.967, "band_gap_with_spin_orbit_eV": 2.94, "least_direct_gap_with_spin_orbit_eV": 3.26, "dimensions_of_bonding": 3, "is_polar": false, "nearest_neighbours_Å": {"Zn–F": 1.98, "Zn–Cl": 2.38, "Tl–F": 2.89}, "neighbours": {"Tl1": "12 F (8 at 2.89 and 4 at 3.02 Å) [TlF₁₂ cuboctahedron]", "Tl2": "4 F at 2.90 Å and 5 Cl (4 at 3.06 and 1 at 3.32 Å)", "Zn": "5 F (1 at 1.98 and 4 at 2.14 Å) and 1 Cl at 2.38 Å [ZnF₅Cl octahedron]", "Cl": "1 Zn at 2.38 Å and 5 Tl (4 at 3.06 and 1 at 3.32 Å)", "F1": "2 Zn at 1.98 Å (180° apart) and 4 Tl at 3.02 Å", "F2": "2 Zn at 2.14 Å (178° apart) and 4 Tl (2 at 2.89 and 2 at 2.90 Å)"}, "shortest_distances_of_other_pairs_Å": {"Tl–Zn": 3.58, "Tl–Tl": 3.91, "Zn–Zn": 3.97}, "lowest_mixture_of_other_formulas": [{"formula": "TlZnF3", "space_group": "Pm-3m", "share_of_atoms": 0.417, "formation_energy_eV_per_atom": -2.379, "structure_is_from": "the Materials Project"}, {"formula": "TlCl", "space_group": "Pm-3m", "share_of_atoms": 0.333, "formation_energy_eV_per_atom": -1.214, "structure_is_from": "the Materials Project"}, {"formula": "ZnF2", "space_group": "P4_2/mnm", "share_of_atoms": 0.25, "formation_energy_eV_per_atom": -2.619, "structure_is_from": "the Materials Project"}], "energy_above_that_mixture_meV_per_atom": 37}, "notes_on_the_results": {"notes": ["Through its 12 F, Tl1 shares faces with 6 Tl and 8 Zn, and corners with 12 Tl. Through its 5 Cl and 4 F, Tl2 shares faces with 5 Tl and 4 Zn, edges with 4 Tl, and corners with 8 Tl and 1 Zn. Through its 1 Cl and 5 F, Zn shares faces with 8 Tl, and corners with 1 Tl and 5 Zn (Zn–F–Zn 178 to 180°).", "The crystal's strongest bonds, judged by their lengths, formed layers before its relaxation, and now form a three-dimensional network. A bond that joins them, Tl–Cl, has shortened from 3.57 to 3.32 Å.", "No moments survive from a start with parallel spins.", "The band gap is indirect, from the zone-boundary point k = (0.5, 0, 0.5) to Γ. The least direct gap lies at the zone-boundary point k = (0.5, 0, 0.5). Here k is in the reciprocal axes of the conventional cell."]}, "run_times": {"relaxation_and_ground_state": ["The learned potential PET-MAD, first guess at the structure, which DFT may not use (12 atoms): 12 s on 4 vCPUs (AMD EPYC).", "Our DFT code, r²SCAN+rVV10 single point, 2 runs (12 atoms): 5 s (25 k-points) and 18 s (49 k-points, spin-polarised) on 4 vCPUs (Intel Xeon).", "Our DFT code, r²SCAN+rVV10 relaxation (12 atoms, 49 k-points, 7 steps): 18 s on 4 vCPUs (Intel Xeon).", "Our DFT code, r²SCAN+rVV10 relaxation (12 atoms, 243 k-points, 2 steps): 4 s on 16 vCPUs (AMD EPYC).", "Our DFT code, r²SCAN+rVV10 single point with band energies, 3 runs (12 atoms, 49 k-points): from 10 s (bands at 17 k-points) to 19 s (bands at 47 k-points) on 4 vCPUs (Intel Xeon), summing to 39 s.", "Our DFT code, r²SCAN+rVV10+SOC single point with band energies, 2 runs (12 atoms, 25 k-points): 6 s (bands at 9 k-points) and 10 s (with a search for the band edges over many further k-points) on 16 vCPUs (Intel Xeon).", "Together these used 11 vCPU-minutes."]}}